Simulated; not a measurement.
{"formula": "BaAgAuSb2", "space_group": "P4/nmm", "property": "band gap", "method": {"name": "HSE06, without phonons or spin–orbit coupling, but for the values that name the coupling", "program": "dft", "known_error": "In our tests HSE06 closed several narrow gaps, of up to 0.3 eV, and an optical one of 0.75 eV. A zero can also be false where the real crystal has a lower symmetry."}, "values": {"band_gap_eV": 0.0, "band_gap_with_spin_orbit_eV": 0.0}, "structure": {"origin_choice": 2, "cell": {"a": 4.833, "c": 11.386}, "sites": [["Ba", "2c", 0.25, 0.25, 0.2452], ["Ag", "2a", 0.75, 0.25, 0], ["Au", "2c", 0.25, 0.25, 0.6302], ["Sb", "2b", 0.75, 0.25, 0.5], ["Sb", "2c", 0.25, 0.25, 0.8674]], "relaxed_in": "r²SCAN+rVV10", "starting_structure": "a calculated one, made by putting other elements into a structure from the Materials Project or the Crystallography Open Database and relaxing it with the learned potential PET-OMat"}, "ground_state": {"method": "r²SCAN+rVV10", "program": "dft", "energy_above_hull_meV_per_atom": 0, "band_gap_eV": 0.0, "band_gap_with_spin_orbit_eV": 0.0, "magnetic_order": "none"}, "notes_on_the_results": {"notes": ["When HSE06 is made self-consistent with spin–orbit coupling, there is still no gap.", "The remaining notes are on the crystal's structure and ground state.", "The crystal's relaxation began in space group P2_1/m with 10 atoms in the primitive cell, and ended within 0.03 Å of the higher symmetry of space group P4/nmm."]}, "run_times": {"this_property": ["HSE06 single point with band energies (10 atoms, 64 k-points, bands at 9 k-points): 39 s on 16 vCPUs (AMD EPYC).", "r²SCAN+SOC single point with band energies (10 atoms, 100 k-points, with a search for the band edges over many further k-points): 91 s on 16 vCPUs (AMD EPYC).", "HSE06+SOC single point with band energies (10 atoms, 64 k-points, bands at 4 k-points): 3.6 min on 32 vCPUs (AMD EPYC).", "r²SCAN single point (10 atoms, 32 k-points): 9 s on 4 vCPUs (AMD EPYC).", "r²SCAN single point (10 atoms, 300 k-points): 14 s on 16 vCPUs (AMD EPYC).", "r²SCAN single point with band energies (10 atoms, 168 k-points, bands at 244 k-points): 15 s on 16 vCPUs (AMD EPYC).", "Together these used 2.6 vCPU-hours."]}}